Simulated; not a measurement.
{"what": "the N 1s, Al 2p, Ti 2p and O 1s XPS lines at a defect", "defect": "N in place of O", "place": "2.1 Å from the electrode's outer plane at interface 1", "stack": "amorphous Al₂O₃ between TiN(001) electrodes", "series": ["XPS lines: N in place of O at the interface, for amorphous Al₂O₃ between electrodes, by the electrode"], "model": "The clean cell has 300 atoms and an area of 116 Å², with sides of 10.8 and 10.8 Å. It repeats the electrode and the oxide with no vacuum, so it's a shorted capacitor with two interfaces, whose outer planes of metal are 17.5 Å apart. The electrode is 5 atomic planes of rock-salt TiN(001). It has r²SCAN's lattice. The oxide has its exact formula, with no further oxygen for the electrode. So thin a glass lies partly in layers along the electrodes. In r²SCAN this glass's bands lie about 0.6 eV lower in its middle than near its faces, which a charged defect feels. The learned potential PET-MAD melted the oxide and cooled it over 19 ps to its bulk's density, with springs that kept the electrode whole and the layers from mixing. r²SCAN took one of 3 such stacks, in which less space charge was frozen than in the lowest, tried 14 local disturbances on it (none of the last round lowered it by over 0.06 eV), and relaxed its atoms and period. It is one model, and a real interface has many structures. A barrier comes from a straight line through the oxide's inner potentials, extended towards the metal, though in a glass they can bend. ", "method": "XPS binding energies by ΔSCF in VASP 6.6.1, with plane waves to 420 eV and PAW potentials, in the meta-GGA r²SCAN, the meta-GGA LAK and the GGA PBEsol, each self-consistent. A binding energy is the total energy with one core electron taken from one atom, less the ground state's, with the atoms held. The valence electrons relax about the hole. The hole is spherical and has no spin, and the other core electrons are frozen, so there are no multiplets, spin–orbit splittings, satellites or widths. The structures were relaxed beforehand in our DFT code's r²SCAN. The runs have the one k-point (¼, ¼, 0), 0.2 eV of Gaussian smearing and no spin. The electron goes to the Fermi level, so the cell stays neutral. The hole's periodic images are removed by this study's own model of a Gaussian charge between grounded plates, with the oxide's calculated optical permittivity. The metal's electrons screen the hole, partly on its own atom, whose gain is counted in the bands within about 1 eV of the Fermi level. Holes are made only in the metal and within about 5.5 Å of it, since in so small a cell a further one and its images can pull the oxide's conduction band down to the Fermi level. The defect has the lowest form that a search found near its site, from starts that were built by rule or proposed by learned potentials. It's named as it was built, and its bonds show what it became. Only a few of the added and near atoms have a hole. Most near ones were picked for a bond to an added atom or for the largest change of their potential in our DFT code, so they aren't typical. The Fermi level sets its charge. Its own images are removed by that model too, with the static permittivity and a charge that is fitted to the far atoms' levels. The PAW files are Al_GW, N, O and Ti_sv. Where mixing didn't settle, a run went on by direct minimisation, and any error from FEXCP is that first try's.", "known_errors": "Against measurements, this study's HSE06 values (r²SCAN's at metals) were off on average by 0.32 eV (28.4%) in 55 shifts of atoms at interfaces or defects (with the right sign in 50 of the 51 of 0.3 eV or more), 0.33 eV (12.1%) in 16 shifts between layers (with the right sign in 16 of the 16 of 0.3 eV or more) and 0.42 eV (42% of a typical shift of 1 eV) in 38 lines counted from another element's or from a metal's Fermi level. Our marks are 25% with nine right signs in ten for each of the first two groups, and 0.5 eV for the third. By those, the first misses. Without GeO₂'s values, whose miss led us to change Ge's PAW file, the first group was 0.29 eV (26.6%) off, and the first misses. 49 more measured values have no calculated one. A measured peak's assignment to a bonding is itself often inferred, and some were measured on another shell, as Ga's and Ge's 3d. Of the shifts in the first two groups, O's 12 were 0.50 eV (32.1%) off. As a test of the frozen core, HSE06's shifts between gas molecules were set against all-electron ΔSCF in PySCF: N 1s was, on average over 5 shifts, 0.07 eV (2%) off; Al 2p was, on average over 2 shifts, 0.15 eV (12%) off; Ti 2p was, in one shift, 0.29 eV (7%) too large; O 1s was, on average over 15 shifts, 0.02 eV (1%) off. The oxide's binding energies include this model's interface dipole, and are probably too high: against 18 measurements, such stacks' barriers for electrons in our DFT code's HSE06 were 0.8 eV off on average (25%) with oxidised interfaces and 1.3 eV (42%) with stoichiometric ones, mostly too low. In r²SCAN, in two stacks on Ru, a 4 × 4 mesh of k-points lowered the metal's line by 0.12 to 0.13 eV, which can be most of a metal atom's shift, and six of the oxide's by up to 0.06 eV (6% of a shift of 1 eV). In four stacks, twice the area moved eight of the oxide's lines by −0.07 to +0.12 eV. It raised most those whose hole draws part of an electron into the oxide, as happens where the barrier is low. ", "notes": ["In r²SCAN this glass's bands lie about 0.6 eV lower in its middle than near its faces, which a charged defect feels. ", "No value is given where the hole and its periodic images pull an empty level of the oxide down to the Fermi level, and so draw electrons from the metal, which sudden photoemission need not do. That is so in r²SCAN, LAK and PBEsol for O131 in the clean stack."], "conventions": "A shift is positive where the binding energy is higher, and counts from a layer's mean line in the clean stack: N 1s and Ti 2p from that of the electrode and Al 2p and O 1s from that of the amorphous Al₂O₃. A mean line is that of the layer's regular inner atoms, with their mean initial state and the mean screening of up to three of them. In the oxide they are those 3 to 5.5 Å from the metal, which screens them more than it would a thick film, and so unevenly that this zero is uncertain by a few tenths of an eV. A shift's initial-state part is that of the core's Kohn–Sham level in the ground state, and its final-state part is the rest, which comes from how the hole is screened. Each binding energy is calculated as a difference from the same line in a gas, and put on an absolute scale by the measured N 1s at 405.56 eV in NH₃ (as given in Huang, J. Chem. Theory Comput., 20, 7990, 2024), Al 2p at 79.33 eV in Al(C₅H₇O₂)₃ (as given in Schaaf, Lawrence Berkeley Laboratory preprint LBL-4176, 1975, on an old scale that is probably about 0.2 eV low), Ti 2p₃/₂ at 465.4 eV in TiCl₄ (as given in Kahk, Faraday Discuss., 236, 364, 2022) and O 1s at 539.9 eV in H₂O (as given in Huang, J. Chem. Theory Comput., 20, 7990, 2024). A shift uses no measured value. Bader charges are our DFT code's, in r²SCAN, without the hole. Atoms keep their numbers in the clean stack. A depth counts from the plane that divides two layers, which an interface's own atoms can lie on either side of. Added atoms follow the last. A change is an atom's binding energy with the defect, less its own in the clean stack. Places in Å count from the defect's centre, with z across the layers.", "mean_lines_of_the_clean_stack": [{"line": "Ti 2p", "layer": "electrode", "inner_atoms": 13, "of_which_a_hole_counts_in_the_mean": 1, "shift_eV": "the zero", "Ti 2p₃/₂ binding energy from the Fermi level, eV": {"r²SCAN": 455.18, "LAK": 455.05, "PBEsol": 455.61}, "standard_deviation_of_their_initial_state_shifts_in_PBEsol_eV": 0.02}, {"line": "N 1s", "layer": "electrode", "inner_atoms": 13, "of_which_a_hole_counts_in_the_mean": 1, "shift_eV": "the zero", "N 1s binding energy from the Fermi level, eV": {"r²SCAN": 397.13, "LAK": 397.06, "PBEsol": 397.37}, "standard_deviation_of_their_initial_state_shifts_in_PBEsol_eV": 0.02}, {"line": "Al 2p", "layer": "amorphous Al₂O₃", "inner_atoms": 18, "of_which_a_hole_counts_in_the_mean": 3, "shift_eV": "the zero", "Al 2p binding energy from the Fermi level, eV": {"r²SCAN": 76.13, "LAK": 76.25, "PBEsol": 75.88}, "standard_deviation_of_their_initial_state_shifts_in_PBEsol_eV": 0.4, "part of the line that is screening by the other layers, in the continuum model, eV": -0.47}, {"line": "O 1s", "layer": "amorphous Al₂O₃", "inner_atoms": 29, "of_which_a_hole_counts_in_the_mean": 2, "shift_eV": "the zero", "O 1s binding energy from the Fermi level, eV": {"r²SCAN": 532.75, "LAK": 532.85, "PBEsol": 532.59}, "standard_deviation_of_their_initial_state_shifts_in_PBEsol_eV": 0.36, "part of the line that is screening by the other layers, in the continuum model, eV": -0.51}], "the_same_atoms_in_the_clean_stack": [{"atom": "Al170", "place": "3.7 Å into the amorphous Al₂O₃ from the electrode's outer plane at interface 1", "bonds_angstrom": {"O237": 1.79, "O282": 1.8, "O163": 1.812, "O214": 1.814}, "bader_charge": 2.59, "Al 2p shift, eV": {"r²SCAN": 0.36, "LAK": 0.38, "PBEsol": 0.34}, "parts_of_PBEsol's_shift_eV": {"initial_state": 0.37, "final_state": -0.03}, "Al 2p binding energy from the Fermi level, eV": {"r²SCAN": 76.49, "LAK": 76.63, "PBEsol": 76.23}, "its_gain_of_electrons_with_the_hole_in_r²SCAN": 0.06}, {"atom": "Ti123", "place": "in the electrode's outer plane at interface 1", "bonds_angstrom": {"N111": 2.02, "N89": 2.043, "N112": 2.076, "N105": 2.195, "N120": 2.228, "O237": 2.244}, "bader_charge": 1.88, "Ti 2p shift, eV": {"r²SCAN": 0.08, "LAK": 0.08, "PBEsol": 0.05}, "parts_of_PBEsol's_shift_eV": {"initial_state": 0.12, "final_state": -0.07}, "Ti 2p₃/₂ binding energy from the Fermi level, eV": {"r²SCAN": 455.26, "LAK": 455.13, "PBEsol": 455.66}}, {"atom": "O150", "place": "3.8 Å into the amorphous Al₂O₃ from the electrode's outer plane at interface 1", "bonds_angstrom": {"Al165": 1.748, "Al270": 1.805, "Al273": 1.855}, "bond_angles_degrees": [104, 118, 124], "bader_charge": -1.73, "O 1s shift, eV": {"r²SCAN": 0.06, "LAK": 0.05, "PBEsol": 0.07}, "parts_of_PBEsol's_shift_eV": {"initial_state": 0.11, "final_state": -0.04}, "O 1s binding energy from the Fermi level, eV": {"r²SCAN": 532.81, "LAK": 532.91, "PBEsol": 532.65}, "its_gain_of_electrons_with_the_hole_in_r²SCAN": 0.0}], "with_the_defect": [{"place": "2.1 Å into the amorphous Al₂O₃ from the electrode's outer plane at interface 1", "new_bonds_angstrom": {"Ti123–N301": 2.06, "Al170–N301": 1.81, "Al258–N301": 1.9, "Al270–N301": 1.89}, "broken_bonds_angstrom": {"Al174–O274": 2.72}, "atoms_with_a_hole": [{"atom": "N301", "which": "added", "place": "2.1 Å into the amorphous Al₂O₃ from the electrode's outer plane at interface 1", "bonds_angstrom": {"Al170": 1.809, "Al270": 1.895, "Al258": 1.899, "Ti123": 2.059}, "bader_charge": -2.27, "N 1s shift, eV": {"r²SCAN": -0.75, "LAK": -0.65, "PBEsol": -0.83}, "parts_of_PBEsol's_shift_eV": {"initial_state": -1.8, "final_state": 0.97}, "N 1s binding energy from the Fermi level, eV": {"r²SCAN": 396.38, "LAK": 396.41, "PBEsol": 396.53}, "its_gain_of_electrons_with_the_hole_in_r²SCAN": -0.01}, {"atom": "Al170", "which": "bonded to the added N", "place": "3.6 Å into the amorphous Al₂O₃ from the electrode's outer plane at interface 1", "bonds_angstrom": {"N301": 1.809, "O214": 1.813, "O282": 1.818, "O163": 1.845}, "bader_charge": 2.56, "Al 2p shift, eV": {"r²SCAN": -0.69, "LAK": -0.7, "PBEsol": -0.59}, "parts_of_PBEsol's_shift_eV": {"initial_state": -0.43, "final_state": -0.16}, "Al 2p binding energy from the Fermi level, eV": {"r²SCAN": 75.45, "LAK": 75.55, "PBEsol": 75.3}, "its_gain_of_electrons_with_the_hole_in_r²SCAN": 0.02, "change_eV": {"r²SCAN": -1.05, "LAK": -1.08, "PBEsol": -0.93}, "parts_of_PBEsol's_change_eV": {"initial_state": -0.8, "final_state": -0.13}}, {"atom": "Ti123", "which": "bonded to the added N", "place": "in the electrode's outer plane at interface 1", "bonds_angstrom": {"N111": 2.012, "N301": 2.059, "N112": 2.074, "N89": 2.15, "N105": 2.213, "N120": 2.262}, "bader_charge": 1.95, "Ti 2p shift, eV": {"r²SCAN": 0.31, "LAK": 0.34, "PBEsol": 0.22}, "parts_of_PBEsol's_shift_eV": {"initial_state": 0.24, "final_state": -0.02}, "Ti 2p₃/₂ binding energy from the Fermi level, eV": {"r²SCAN": 455.49, "LAK": 455.39, "PBEsol": 455.83}, "change_eV": {"r²SCAN": 0.23, "LAK": 0.26, "PBEsol": 0.17}, "parts_of_PBEsol's_change_eV": {"initial_state": 0.13, "final_state": 0.04}}, {"atom": "O150", "which": "2.6 Å from the defect's centre", "place": "3.7 Å into the amorphous Al₂O₃ from the electrode's outer plane at interface 1", "bonds_angstrom": {"Al165": 1.733, "Al270": 1.811, "Al273": 1.823}, "bond_angles_degrees": [105, 119, 128], "bader_charge": -1.73, "O 1s shift, eV": {"r²SCAN": -0.38, "LAK": -0.39, "PBEsol": -0.34}, "parts_of_PBEsol's_shift_eV": {"initial_state": -0.28, "final_state": -0.06}, "O 1s binding energy from the Fermi level, eV": {"r²SCAN": 532.37, "LAK": 532.46, "PBEsol": 532.24}, "its_gain_of_electrons_with_the_hole_in_r²SCAN": 0.0, "change_eV": {"r²SCAN": -0.44, "LAK": -0.45, "PBEsol": -0.41}, "parts_of_PBEsol's_change_eV": {"initial_state": -0.39, "final_state": -0.02}}], "near_atoms_angstrom": {"N301": [0.0, 0.0, 0.0], "Al170": [0.44, 0.86, 1.53], "Al270": [-1.89, 0.04, -0.11], "Al258": [0.6, -1.8, 0.03], "Ti123": [0.28, 0.34, -2.01], "O150": [-1.99, -0.38, 1.65], "O233": [-1.32, -2.44, -0.06], "N105": [0.61, -1.84, -1.99], "N120": [-1.93, -0.15, -2.02], "O214": [2.25, 0.77, 1.54], "O286": [0.15, -2.02, 2.0], "O282": [-0.16, 2.57, 1.44], "O287": [2.58, -1.55, 0.06], "O235": [-2.45, 1.88, -0.06], "N112": [-0.23, 2.35, -2.05], "N111": [2.26, 0.69, -2.05], "Al273": [-1.7, -2.18, 1.71]}, "PBEsol's initial-state changes of the near atoms' lines, with no hole, eV": {"Al170 2p": -0.8, "Al270 2p": -0.59, "Al258 2p": -0.5, "Ti123 2p": 0.13, "O150 1s": -0.39, "O233 1s": -0.21, "N105 1s": -0.06, "N120 1s": -0.08, "O214 1s": -0.23, "O286 1s": -0.19, "O282 1s": -0.23, "O287 1s": -0.15, "O235 1s": -0.08, "N112 1s": -0.05, "N111 1s": -0.04, "Al273 2p": -0.23}}], "agreement_of_the_functionals_on_the_changes": {"margin": 0.1, "all methods": {"on_each_atom's_sign": {"agree": 3, "disagree": 0}, "on_each_pair's_order": {"agree": 3, "disagree": 0}}, "LAK against r²SCAN": {"on_each_atom's_sign": {"agree": 3, "disagree": 0}, "on_each_pair's_order": {"agree": 3, "disagree": 0}, "mean_difference": -0.00333, "mean_absolute_difference_as_percent_of_the_mean_size": 4.1, "mean_absolute_difference_in_changes_between_atoms_as_percent_of_their_mean_size": 4.7}, "PBEsol against r²SCAN": {"on_each_atom's_sign": {"agree": 3, "disagree": 0}, "on_each_pair's_order": {"agree": 3, "disagree": 0}, "mean_difference": 0.03, "mean_absolute_difference_as_percent_of_the_mean_size": 12.2, "mean_absolute_difference_in_changes_between_atoms_as_percent_of_their_mean_size": 14.1}}, "median minutes for one hole on 32 CPUs, with each functional starting from the last one's orbitals": {"PBEsol": 11.2, "r²SCAN": 5.7, "LAK": 5.8}, "run_times": ["single points of the ground state in VASP, in PBEsol, then r²SCAN, then LAK, 2 runs (300 atoms): 1,849 to 1,968 s each on 32 vCPUs (AMD EPYC, Intel Xeon).", "single points with a core hole in VASP, in PBEsol, then r²SCAN, then LAK, 15 runs (300 atoms): 761 to 1,827 s each on 32 vCPUs (AMD EPYC, Intel Xeon)."]}